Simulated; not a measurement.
{"fragment": "cyclo[CH2CH2CHCHCH]", "formula": "C5H7", "face": "NiSi₂(111)", "about": "Part of a network of reactions for the thermal atomic layer deposition of NiSi2 on itself. The slab was cut from the crystal at rev-vdW-DF2's lattice (a = 5.437 Å), and is 10.9 Å thick, with its lowest 50% of atoms held and Si outermost. In rev-vdW-DF2 it had the lowest surface energy of 18 endings of 9 low-index faces that aren't polar, each in its smallest cell, at chemical potentials midway between those of the film's equilibria with its two neighbouring solids. In rev-vdW-DF2's tests of this slab with Cl, CO and an adatom, a finer k-mesh than the energies' moved an energy of adsorption by up to 0.02 eV (2.5%), a wider cell (where the site was the same) by 0.009 eV (1.1%), and more held layers by 0.01 eV (1.2%), where the percentages are of those energies' mean size.", "method": "Plane-wave PAW DFT. rev-vdW-DF2 made the structures and vibrations, from starts that learned potentials proposed, and r²SCAN+rVV10, optB88-vdW and RPBE are single points on those structures. optB88-vdW is close kin to rev-vdW-DF2, so their agreement shows little, and RPBE has no dispersion, so it binds large fragments too weakly. A star marks what is adsorbed. Each fragment is alone in its cell on a clean face, where a film that grows is crowded and rough. Energies are electronic, with no zero-point energy unless they say so. The slab is Ni36Si72, with its lowest 54 atoms held, in a cell of 1.15 nm² by 27.5 Å, with a dipole correction. Its k-mesh is 2×2 shifted for structures and 3×3 shifted for energies, which are extrapolated from a Gaussian smearing of 0.2 eV. Each energy had a search for lower electronic states. rev-vdW-DF2's also tested for a magnet, and the other methods have spin only where it found one. Free molecules and solids were relaxed in rev-vdW-DF2 too, in cells and meshes of their own, and each method has one cutoff for them and the slab. Atoms count as bonded within 1.22 times the sum of their covalent radii plus 0.1 Å, and hollows of different stacking aren't told apart. Wavenumbers are with the slab held still, so by the reduced mass the stretch of a bond to one of its atoms is too low, by up to about half where that atom is much the lighter.", "search": "The learned potential PET-MAD relaxed 112 starts, which were made by docking it at random sites. It then tried 96 changes to the lowest. Another learned potential relaxed 144 more starts. DFT relaxed 5 of the proposed structures.", "known_errors": ["Against 9 binding energies of H, O and small molecules on Ru, Rh and Ir, derived from measurements, the mean absolute error was 0.33 eV (29% of the mean size) in rev-vdW-DF2, 0.49 (43%) in r²SCAN+rVV10, 0.33 (29%) in optB88-vdW and 0.29 (25%) in RPBE. In rev-vdW-DF2, all of them were too strong. RPBE's error is mostly that of NH₃ and two alkanes, which it binds too weakly or not at all. In rev-vdW-DF2, 7 differences between them of over 0.2 eV (0.61 on average) were 25% off, and 100% had the right sign. So rev-vdW-DF2 missed our pass mark (0.2 eV and 25%, with differences under 50% off and 85% right in sign). Trends between faces are barely tested. No measured case had a halogen, a precursor or a large ligand, or was on Mo or a compound.", "A random 75 early fragments were searched again, about three times as hard and from another seed. In rev-vdW-DF2 that found a state over 0.1 eV lower (3% of a mean formation energy) in 6 of them, by at most 0.8 eV. The larger ones among them had had about 50 to 65 starts on PET-MAD, where later ones have 112."], "formation_energy_eV": {"reaction": "5 CH4(g) → cyclo[CH2CH2CHCHCH]* + 6.5 H2(g)", "rev-vdW-DF2": 4.08, "r²SCAN+rVV10": 4.6, "optB88-vdW": 4.02, "RPBE": 5.63, "range": "1.61 eV, 35% of their mean size (0.58 eV without RPBE)", "signs": "agree"}, "in_rev-vdW-DF2": {"bonded": "C to 1 Si (×3)", "bonds_to_the_slab_Å": {"C1–Si(s)": [2.03], "C3–Si(s)": [1.95], "C11–Si(s)": [1.95]}, "own_bonds_Å": {"C1–C3": 1.56, "C3–C5": 1.55, "C5–C8": 1.55, "C1–C11": 1.56, "C8–C11": 1.55}, "bader_charge_e": -1.62, "bader_charges_e": {"C1": -0.52, "C3": -0.58, "C5": 0.04, "C8": 0.04, "C11": -0.58}, "work_function_eV": {"clean": 4.74, "with_it": 4.3}, "largest_move_of_a_slab_atom_Å": 0.42, "poses_and_their_eV_above_it_on_the_structures_mesh": [["C to 1 Si (×3)", 0.0], ["C to 1 Si (×3)", 0.02], ["C to 1 Si", 0.04], ["C to 1 Ni; C to 1 Si (×2)", 0.37]], "structure_Å": "C1 0.00 0.00 1.74; H2 0.00 -0.62 2.66; C3 1.23 0.96 1.82; H4 2.10 0.43 2.24; C5 0.77 2.12 2.74; H6 1.17 3.09 2.40; H7 1.15 1.96 3.76; C8 -0.78 2.12 2.74; H9 -1.16 1.95 3.76; H10 -1.18 3.09 2.41; C11 -1.23 0.96 1.82; H12 -2.10 0.42 2.24; Si(s) 0.00 -1.32 0.21; Si(s) 1.82 1.55 0.06; Si(s) -1.82 1.55 0.06"}, "run_times": ["a search for a fragment's poses with the learned potential PET-MAD (120 atoms): 924 s on 16 vCPUs (AMD EPYC).", "relaxations with a learned potential, and not DFT (120 atoms): 31 s on one shared H100.", "rev-vdW-DF2 relaxation of a slab, 6 runs (108 to 120 atoms): 33 to 154 s each on 16 vCPUs (AMD EPYC).", "rev-vdW-DF2 single point on a slab, with a search for lower electronic states, 3 runs (108 to 120 atoms): 26 to 349 s each on 16 vCPUs (AMD EPYC).", "r²SCAN+rVV10 single point on a slab, with a search for lower electronic states, 2 runs (108 to 120 atoms): 128 to 229 s each on 16 vCPUs (AMD EPYC).", "optB88-vdW single point on a slab, with a search for lower electronic states, 2 runs (108 to 120 atoms): 47 to 77 s each on 16 vCPUs (AMD EPYC).", "RPBE single point on a slab, with a search for lower electronic states, 2 runs (108 to 120 atoms): 45 to 59 s each on 16 vCPUs (AMD EPYC).", "rev-vdW-DF2 force constants of an adsorbate by finite differences in the DFT code, 2 runs (120 atoms): 832 to 909 s each on 16 vCPUs (AMD EPYC)."]}